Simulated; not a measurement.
{"formula": "CaPO3", "space_group": "P2_1/c", "property": "electronic permittivity and Born charges", "method": {"name": "HSE06 perturbation theory, with the ions held, on the structure from r²SCAN", "program": "dft", "known_error": "In our tests of HSE06 on 19 crystals without moments, the electronic permittivity was typically 2% from the measured one, and at worst 35% too low."}, "notes": ["The indices and the reflectance, at normal incidence, hold well below the gap and above the vibrations, and the polarisability is by Clausius and Mossotti's relation. A single permittivity is a mean over directions, and the single index and the reflectance follow from the mean electronic permittivity. The principal indices are listed lowest first, and the birefringence is their spread.", "Tensors have x along a and y in the plane of a and b, and a Born tensor is that of the atom at its site's listed position, with a row for each direction of the field. An element's sites are numbered in the structure's order.", "The structure's stability wasn't tested in HSE06.", "The remaining notes are on the crystal's structure and ground state.", "The gap in r²SCAN is typically 20 to 30% too narrow, by our tests."], "values": {"electronic_permittivity": 2.48, "refractive_index": 1.57, "principal_refractive_indices": [1.528, 1.578, 1.614], "birefringence": 0.086, "reflectance_below_the_gap": 0.05, "electronic_polarisability_Å3_per_formula_unit": 6.05, "electronic_permittivity_tensor": [[2.57, 0, 0.05], [0, 2.34, 0], [0.05, 0, 2.52]], "born_charges_e": [{"site": "Ca", "mean": 2.37, "tensor": [[2.55, -0.04, 0], [-0.18, 2.16, 0.05], [-0.01, 0.16, 2.38]]}, {"site": "P", "mean": 2.6, "tensor": [[2.79, 0.19, -0.12], [0.36, 2.36, 0.1], [-0.14, 0.02, 2.64]]}, {"site": "O1", "mean": -1.6, "tensor": [[-2.13, 0.24, 0.2], [0.25, -1.11, -0.07], [0.17, 0.03, -1.55]]}, {"site": "O2", "mean": -1.69, "tensor": [[-1.56, 0.13, -0.39], [0.11, -1.72, 0.75], [-0.33, 0.76, -1.79]]}, {"site": "O3", "mean": -1.67, "tensor": [[-1.65, -0.17, 0.31], [-0.25, -1.69, 0.73], [0.31, 0.74, -1.68]]}]}, "structure": {"cell": {"a": 5.927, "b": 5.381, "c": 10.55, "beta": 114.09}, "sites": [["Ca", "4e", 0.2104, 0.0534, 0.1851], ["P", "4e", 0.3378, 0.5775, 0.417], ["O", "4e", 0.1836, 0.6944, 0.4877], ["O", "4e", 0.1801, 0.1284, 0.8204], ["O", "4e", 0.443, 0.7523, 0.3398]], "relaxed_in": "r²SCAN", "starting_structure": "a calculated one from the Alexandria database"}, "ground_state": {"method": "r²SCAN", "program": "dft", "energy_above_hull_meV_per_atom": 107, "magnetic_order": "none"}, "run_times": {"this_property": ["HSE06 single point (20 atoms, 8 k-points): 16 s on 16 vCPUs (Intel Xeon).", "HSE06 DFPT permittivity and Born charges with their ground state (20 atoms, 8 k-points, further k-points of its own for the field's response): 52 s on 16 vCPUs (Intel Xeon).", "Together these used 18 vCPU-minutes."]}}